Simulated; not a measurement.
{"formula": "Rb2SrSn2S4", "space_group": "C2/m", "property": "relaxed structure and formation energy", "method": {"name": "r²SCAN+rVV10", "program": "dft"}, "notes": ["A learned potential took the relaxation's first steps, and DFT finished it. No distortion of lower symmetry was looked for, except any that an order of spins or orbitals brings, so the crystal may be unstable against one.", "The values with spin–orbit coupling rest on a further run, with no atom moved. All the others leave it out.", "The hull is built from a list of measured and predicted phases of these elements, in the same method. Most of those were relaxed by a learned potential and then loosely by DFT, which in a few left the potential's cell as it was.", "A label such as S1 counts that element's sites, in the structure's order.", "Our list of phases has no other structure of this formula, so none was compared."], "caution": "Some of these results are doubtful; see the notes after them.", "values": {"formation_energy_eV_per_atom": -1.271, "energy_above_hull_meV_per_atom": 36, "cohesive_energy_eV_per_atom": 3.81, "band_gap_eV": 1.09, "gap_is_direct": false, "least_direct_gap_eV": 1.18, "density_g_per_cm3": 3.89, "volume_Å3_per_atom": 29.64, "magnetic_order": "none", "formation_energy_with_spin_orbit_eV_per_atom": -1.267, "band_gap_with_spin_orbit_eV": 1.07, "least_direct_gap_with_spin_orbit_eV": 1.17, "dimensions_of_bonding": 3, "is_polar": false, "nearest_neighbours_Å": {"Sn–S": 2.5, "Sr–S": 2.94, "Rb–S": 3.27}, "neighbours": {"Rb": "7 S at 3.27 to 3.69 Å and 1 Sn at 3.48 Å", "Sr": "6 S (2 at 2.94 and 4 at 3.01 Å) [SrS₆ octahedron, angles 84 to 96°]", "Sn": "3 S (1 at 2.50 and 2 at 2.66 Å) and 2 Sn at 3.22 Å [SnS₃, with angles of 101°]", "S1": "2 Sn at 2.66 Å (101° apart), 1 Sr at 2.94 Å and 3 Rb (1 at 3.27 and 2 at 3.69 Å)", "S2": "1 Sn at 2.50 Å, 2 Sr at 3.01 Å and 4 Rb (2 at 3.54 and 2 at 3.58 Å)"}, "shortest_distances_of_other_pairs_Å": {"Rb–Rb": 3.73, "Sr–Sn": 3.82}, "lowest_mixture_of_other_formulas": [{"formula": "Rb3SnS3", "space_group": "P2_1/c", "share_of_atoms": 0.518, "formation_energy_eV_per_atom": -1.224, "structure_is_by_analogy": true}, {"formula": "SrSnS2", "space_group": "P2_1/c", "share_of_atoms": 0.444, "formation_energy_eV_per_atom": -1.512, "structure_is_by_analogy": true}, {"formula": "Sn", "share_of_atoms": 0.037}], "energy_above_that_mixture_meV_per_atom": 36}, "structure": {"cell": {"a": 17.508, "b": 4.085, "c": 8.462, "beta": 118.15}, "sites": [["Rb", "4i", 0.114, 0, 0.539], ["Sr", "2a", 0, 0, 0], ["Sn", "4i", 0.3044, 0, 0.9446], ["S", "4i", 0.1868, 0, 0.2468], ["S", "4i", 0.4542, 0, 0.2034]], "relaxed_in": "r²SCAN+rVV10", "before_relaxation": {"source": "a calculated one from the Alexandria database", "space_group": "C2/m", "cell": {"a": 17.984, "b": 4.161, "c": 8.528, "beta": 116.98}, "sites": [["Rb", "4i", 0.1172, 0, 0.5453], ["Sr", "2a", 0, 0, 0], ["Sn", "4i", 0.3092, 0, 0.9501], ["S", "4i", 0.1815, 0, 0.2388], ["S", "4i", 0.4551, 0, 0.203]]}}, "notes_on_the_results": {"notes": ["Through its 6 S, Sr shares edges with 2 Sr and 4 Sn. Through its 3 S, Sn shares edges with 2 Sr, and corners with 2 Sn (Sn–S–Sn 101°). That count leaves out Rb.", "The formation energy is relative to bcc Rb, fcc Sr (ferromagnetic in r²SCAN+rVV10, unlike the real metal; the moments lower that metal by about 8 meV per Sr atom), grey Sn and orthorhombic S₈.", "No moments survive from a start with parallel spins.", "The band gap is indirect, from a point near k = (0.08, 0.1, 0.2) to Γ. At their nearest, the two edges' k-points lie 0.24 Å⁻¹ apart. The least direct gap lies at Γ. Here k is in the reciprocal axes of the conventional cell.", "At its size, the gap in r²SCAN+rVV10 is typically 20 to 40% too narrow, by our tests, and can be under half the real one."], "on_the_method": {"known_error": "On compounds with a large volume per atom in our tests, it missed measured formation enthalpies by 0.06 eV per atom and volumes by 1.7% on average. Its competing phases and elements may have used any of our builds. Put on one zero, their energies agreed within 0.13 meV per atom in nine of ten, but about one magnetic run in fifty ended in another state."}}, "run_times": {"relaxation_and_ground_state": ["The learned potential PET-MAD, first guess at the structure, which DFT may not use (9 atoms): 8 s on 4 vCPUs (AMD EPYC).", "r²SCAN+rVV10 single point, 3 runs (9 atoms): from 12 s (24 k-points) to 24 s (135 k-points) on 4 vCPUs (Intel Xeon), summing to 56 s.", "r²SCAN+rVV10 relaxation (9 atoms, 40 k-points, 7 steps): 16 s on 16 vCPUs (Intel Xeon).", "r²SCAN+rVV10 single point with band energies (9 atoms, 40 k-points, bands at 86 k-points): 9 s on 16 vCPUs (Intel Xeon).", "r²SCAN+rVV10 single point with band energies (9 atoms, 40 k-points, bands at 20 k-points): 16 s on 4 vCPUs (Intel Xeon).", "r²SCAN+rVV10+SOC single point with band energies (9 atoms, 24 k-points, bands at 12 k-points): 9 s on 16 vCPUs (Intel Xeon).", "Together these used 14 vCPU-minutes."]}}